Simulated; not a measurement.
{"material": "amorphous Hf₄₈Y₂₅La₁₈Al₉ oxide", "nominal_atomic_percent": {"Al": 3.28, "Hf": 17.52, "La": 6.57, "O": 63.5, "Y": 9.12}, "how_its_cells_were_made": "The learned potential PET-MAD-S 1.6 cooled 6 melts of about 100 atoms (starting temperature 4000 to 4500 K) at 95 to 270 K/ps, with its pressure corrected to DFT's, to 45% of their starting temperature, and then to 300 K in a few ps. VASP, in r²SCAN+rVV10 without spin, then relaxed each glass's atoms and volume at 0 K. Springs kept the hot anions from pairing. So fast a quench leaves more disorder than a real glass has, and the composition may really crystallise or unmix.", "cell": "Number 5 of 6. One cell's values scatter about the glass's.", "atoms_in_the_cell": {"Al": 4, "Hf": 18, "La": 7, "O": 66, "Y": 9}, "structure": {"method": "A learned potential's quench, last relaxed in r²SCAN+rVV10 by our DFT code.", "cubic_cell_side_angstrom": 11.231, "positions_angstrom": {"Al": [[5.72, 1.48, 9.37], [2.03, 0.63, 7.23], [2.25, 5.89, 1.01], [9.96, 6.14, 7.58]], "Hf": [[7.08, 7.39, 1.84], [6.05, 3.05, 4.79], [10.53, 10.2, 0.72], [2.04, 6.18, 8.52], [0.25, 3.41, 8.79], [4.48, 6.93, 10.49], [10.55, 0.35, 8.98], [6.17, 8.53, 4.82], [10.35, 2.62, 5.07], [8.62, 1.64, 11.14], [2.78, 2.39, 4.19], [6.42, 10.09, 10.45], [3.48, 8.66, 2.88], [10.24, 6.49, 1.58], [2.16, 0.04, 2.02], [0.05, 9.1, 7.34], [0.27, 10.48, 4.43], [8.38, 3.95, 3.0]], "La": [[0.3, 3.1, 1.71], [1.05, 5.75, 4.5], [5.33, 1.41, 1.71], [3.2, 2.99, 10.52], [7.96, 3.22, 7.57], [8.31, 0.12, 3.58], [4.91, 0.06, 6.29]], "O": [[3.1, 5.37, 10.74], [4.14, 6.27, 8.23], [7.08, 2.06, 3.25], [6.55, 0.07, 8.65], [3.15, 7.39, 1.3], [4.59, 2.57, 8.62], [8.34, 3.31, 0.99], [3.91, 10.48, 1.88], [10.5, 9.06, 5.44], [10.13, 0.66, 5.1], [0.55, 5.7, 0.68], [3.26, 10.95, 8.07], [9.9, 7.86, 8.15], [7.1, 2.54, 9.86], [5.43, 8.86, 6.89], [0.93, 3.35, 4.48], [10.99, 7.34, 3.17], [8.45, 3.55, 5.05], [2.78, 1.97, 1.91], [8.41, 5.56, 8.18], [2.39, 5.65, 6.5], [6.09, 4.39, 6.62], [9.31, 10.77, 10.38], [1.4, 0.87, 3.74], [6.38, 4.49, 3.32], [10.32, 4.74, 2.74], [7.72, 8.75, 3.37], [5.11, 3.32, 0.54], [1.27, 10.57, 0.38], [4.85, 0.53, 10.62], [1.71, 9.64, 3.18], [2.84, 1.8, 6.15], [5.39, 7.83, 2.95], [2.6, 7.73, 9.75], [1.23, 10.61, 6.25], [6.53, 1.8, 6.27], [7.7, 7.82, 6.1], [4.79, 8.95, 10.52], [2.52, 4.85, 2.43], [4.05, 3.94, 4.76], [4.26, 9.46, 4.67], [9.72, 2.2, 9.42], [10.3, 10.34, 2.69], [10.35, 1.11, 0.82], [7.23, 8.81, 9.1], [0.02, 5.48, 8.63], [10.34, 3.19, 7.03], [6.25, 6.22, 9.72], [10.19, 8.25, 0.39], [8.34, 6.2, 2.97], [10.35, 6.08, 5.89], [4.65, 1.52, 4.13], [7.27, 0.32, 0.68], [5.27, 6.72, 5.33], [6.96, 10.44, 5.3], [9.73, 10.7, 7.53], [1.55, 7.85, 7.34], [0.82, 3.05, 10.68], [2.18, 4.02, 8.54], [0.64, 10.07, 9.05], [5.59, 6.19, 1.01], [7.37, 8.74, 0.45], [9.74, 2.34, 3.16], [2.88, 7.18, 4.13], [0.93, 1.48, 8.29], [8.41, 6.14, 0.48]], "Y": [[9.26, 7.46, 4.57], [7.75, 9.76, 7.29], [4.52, 5.66, 3.26], [3.88, 4.04, 7.05], [8.62, 7.53, 10.05], [6.76, 4.57, 11.12], [6.36, 6.5, 7.43], [2.8, 9.87, 9.91], [3.53, 7.77, 6.21]]}}, "density": {"method": "The volume that VASP's r²SCAN+rVV10 gave after the learned potential's quench.", "known_error": "It was 4% from the measured density (root mean square) in 45 oxide glasses and dense films.", "g_per_cm3": 7.21}, "thermal_conductivity": {"method": "Calculated by the harmonic theory of Allen and Feldman, in r²SCAN+rVV10 without spin, by our plane-wave PAW DFT code. That relaxed the cell's atoms again at its volume, to 0.003 eV/Å, and found its force constants by perturbation theory, at 500 eV and Γ. They were interpolated to 4×4×4 wavevectors, with the long-ranged forces of the Born charges. A mode's diffusivity sums its couplings to the others by the heat flux, and we gave that sum's delta function a Gaussian's standard deviation of 1 meV, which is four spacings of the lower half of the modes. The modes have Bose–Einstein statistics, and the structure is frozen at every temperature. Anharmonicity, the long free paths of sound waves, any electrons' heat and a film's interfaces are left out.", "known_error": "It usually reads low, and it failed its check on films. For about 55 bulk oxide glasses at room temperature, it gave a median 0.8 of the measured value, and 0.65 to 1.1 for eight in ten. About a quarter of those were measured as diffusivities, which we multiplied by our own heat capacities. For 19 oxide and nitride films the median was 0.8 too, but that range was 0.5 to 1.6, and it predicted the changes between one laboratory's films no better than assuming none. In–Zn and In–Ga–Zn oxides read 0.45 to 0.75, and no oxide of Hf or Zr could be checked. Other temperatures are nearly unchecked, and the cold values can be much lower still, as Si₃N₄'s was at 100 K.", "at_300_k_w_per_m_k": 0.762, "along_x_y_and_z_at_300_k_w_per_m_k": [0.811, 0.746, 0.73], "by_temperature_w_per_m_k": {"100 K": 0.4, "150 K": 0.541, "200 K": 0.642, "250 K": 0.713, "300 K": 0.762, "400 K": 0.823, "500 K": 0.856, "600 K": 0.876}}, "dielectric_response": {"method": "Perturbation theory in r²SCAN+rVV10 by our DFT code, on a shifted 2×2×2 mesh, with the ions' part from the harmonic modes at Γ. One soft mode can dominate that part in a cell.", "known_error": "These weren't themselves checked against measurements. In 356 oxide cells both constants were a median 2% above those of a method in VASP, whose static constant erred by about 25% against measured oxides. That one was 1.6 to 1.8 times too high for five of nine films with much La or Zr, and only 0.4 to 0.6 of the four highest measured constants, those of Nb₂O₅, SrTa₂O₆, LaLuO₃ and a bismuth borate.", "electronic_dielectric_constant": 4.04, "static_dielectric_constant": 18.3, "mean_born_charges_e": {"Al": 2.81, "Hf": 4.71, "La": 4.17, "O": -2.42, "Y": 3.8}}, "notes_on_the_results": {"remarks": ["1 of the 6 melts showed Bragg peaks at first, and ended amorphous only when cooled again, faster."]}, "run_times": ["r²SCAN+rVV10 relaxation, perturbation theory with a field and Allen–Feldman sums in our DFT code (104 atoms): 1,040 s on 16 vCPUs (AMD EPYC)."]}